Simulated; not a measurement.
{"formula": "Na2Hf2ZrS6", "space_group": "C2/m", "property": "relaxed structure and formation energy", "method": {"name": "r²SCAN", "program": "dft", "known_error": "On compounds other than oxides and halides in our tests, it missed measured formation enthalpies by 0.06 eV per atom and volumes by 1.6% on average. Its competing phases and elements may have used any of our builds. Put on one zero, their energies agreed within 0.13 meV per atom in nine of ten, but about one magnetic run in fifty ended in another state."}, "notes": ["A learned potential took the relaxation's first steps, and DFT finished it. No distortion of lower symmetry was looked for, except any that an order of spins or orbitals brings, so the crystal may be unstable against one.", "The values with spin–orbit coupling rest on a further run, with no atom moved. All the others leave it out.", "The hull is built from a list of measured and predicted phases of these elements, in the same method. Most of those were relaxed by a learned potential and then loosely by DFT, which in a few left the potential's cell as it was.", "In our tests the cohesive energies of 22 transition metals missed by 0.4 eV per atom on average, and a compound carries its elements' errors in proportion.", "The states at the Fermi level are averaged over about 0.1 eV.", "A label such as S1 counts that element's sites, in the structure's order.", "Our list of phases has no other structure of this formula, so none was compared."], "structure": {"cell": {"a": 6.288, "b": 10.914, "c": 7.133, "beta": 106.97}, "sites": [["Na", "4g", 0, 0.1655, 0], ["Hf", "4h", 0, 0.3337, 0.5], ["Zr", "2c", 0, 0, 0.5], ["S", "4i", 0.2662, 0, 0.2798], ["S", "8j", 0.2417, 0.1687, 0.7196]], "relaxed_in": "r²SCAN", "before_relaxation": {"source": "a calculated one from the Alexandria database", "space_group": "C2/m", "cell": {"a": 6.292, "b": 10.923, "c": 7.23, "beta": 106.73}, "sites": [["Na", "4g", 0, 0.1652, 0], ["Hf", "4h", 0, 0.3334, 0.5], ["Zr", "2c", 0, 0, 0.5], ["S", "4i", 0.2679, 0, 0.2815], ["S", "8j", 0.2417, 0.1691, 0.7183]]}}, "values": {"formation_energy_eV_per_atom": -1.766, "energy_above_hull_meV_per_atom": 8, "cohesive_energy_eV_per_atom": 5.25, "band_gap_eV": 0.0, "states_at_fermi_level_per_eV_per_atom": 0.34, "unenhanced_sommerfeld_coefficient_mJ_per_K2_per_mol_of_atoms": 0.8, "density_g_per_cm3": 4.87, "volume_Å3_per_atom": 21.28, "magnetic_order": "none", "formation_energy_with_spin_orbit_eV_per_atom": -1.764, "band_gap_with_spin_orbit_eV": 0.0, "states_at_fermi_level_with_spin_orbit_per_eV_per_atom": 0.34, "dimensions_of_bonding": 3, "is_polar": false, "nearest_neighbours_Å": {"Hf–S": 2.56, "Zr–S": 2.6, "Na–S": 2.83}, "neighbours": {"Na": "6 S (2 at 2.83, 2 at 2.84 and 2 at 2.85 Å) [NaS₆ octahedron, angles 79 to 101°]", "Hf": "6 S (4 at 2.56 and 2 at 2.57 Å) [HfS₆ octahedron]", "Zr": "6 S (4 at 2.60 and 2 at 2.61 Å) [ZrS₆ octahedron]", "S1": "2 Hf at 2.56 Å, 1 Zr at 2.61 Å and 2 Na at 2.85 Å", "S2": "2 Hf at 2.56 and 2.57 Å, 1 Zr at 2.60 Å and 2 Na at 2.83 and 2.84 Å"}, "shortest_distances_of_other_pairs_Å": {"Na–Na": 3.61, "Hf–Zr": 3.63, "Hf–Hf": 3.63, "Na–Zr": 4.0}, "lowest_mixture_of_other_formulas": [{"formula": "Na2HfS3", "space_group": "C2/m", "share_of_atoms": 0.468, "formation_energy_eV_per_atom": -1.72, "structure_is_by_analogy": true}, {"formula": "NaHf4S8", "space_group": "R-3m", "share_of_atoms": 0.338, "formation_energy_eV_per_atom": -1.796, "structure_is_from": "Alexandria"}, {"formula": "ZrS", "space_group": "P-6m2", "share_of_atoms": 0.13, "formation_energy_eV_per_atom": -1.859, "structure_is_by_analogy": true}, {"formula": "Zr2S3", "space_group": "C2/m", "share_of_atoms": 0.065, "formation_energy_eV_per_atom": -1.866, "structure_is_by_analogy": true}], "energy_above_that_mixture_meV_per_atom": 8}, "notes_on_the_results": {"notes": ["Through its 6 S, Na shares edges with 3 Na, 4 Hf and 2 Zr, and corners with 4 Hf and 2 Zr. Through its 6 S, Hf shares edges with 4 Na, 3 Hf and 3 Zr, and corners with 4 Na. Through its 6 S, Zr shares edges with 4 Na and 6 Hf, and corners with 4 Na.", "The formation energy is relative to bcc Na, hcp Hf, ω-Zr (lower in r²SCAN than its usual form) and orthorhombic S₈.", "No lower state came from starting with parallel or opposed spins."]}, "run_times": {"relaxation_and_ground_state": ["The learned potential PET-MAD, first guess at the structure, which DFT may not use (11 atoms): 12 s on 4 vCPUs (Intel Xeon).", "r²SCAN single point, 4 runs (11 atoms): from 11 s (180 k-points, light settings) to 22 s (45 k-points, spin-polarised) on 4 vCPUs (Intel Xeon), summing to 61 s.", "r²SCAN single point, 8 runs: from 12 s (11 atoms, 180 k-points, spin-polarised, light settings) to 59 s (22 atoms, 90 k-points, spin-polarised, light settings) on 16 vCPUs (Intel Xeon), summing to 3.5 min.", "r²SCAN relaxation (11 atoms, 180 k-points, 5 steps): 17 s on 16 vCPUs (Intel Xeon).", "r²SCAN single point with band energies (11 atoms, 200 k-points, bands at 257 k-points): 16 s on 16 vCPUs (Intel Xeon).", "r²SCAN single point with density of states (11 atoms, 100 k-points, 800-point k-mesh for the density of states): 13 s on 16 vCPUs (Intel Xeon).", "r²SCAN+SOC single point with density of states (11 atoms, 100 k-points, 800-point k-mesh for the density of states): 64 s on 16 vCPUs (Intel Xeon).", "Together these used 90 vCPU-minutes."]}}